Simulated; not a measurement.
{"formula": "Mo5Cr", "space_group": "Cmmm", "property": "optical response and colour of a metal", "method": {"name": "r²SCAN", "program": "dft", "known_error": "In our tests on 21 metals, its reflectance near 633 nm missed the measured one by 4 percentage points in the median, but by 19 to 28 in copper, TiN and AuAl₂, and in an earlier test by 38 in VN."}, "notes": ["The spectrum is that of independent particles, without local fields or spin–orbit coupling. The free electrons' damping isn't calculated, but taken as 0.1 eV. The transitions between bands are smeared by 0.1 eV, and their lifetimes, which would smooth peaks and dips, are left out.", "A reflectance is a flat surface's at normal incidence, and the colour is that of its mirror reflection in daylight. They and ε are means over polarisations. The film is free-standing and has that mean ε, and the sunlight is AM1.5G. The sphere is far smaller than the wavelength, and a value for a range is a mean over photon energy. The dip is the lowest clear local minimum from 390 to 750 nm, and its place is only rough.", "These are the figures of the magnetic order that is given, and can change much with that order. The plasma energy and colour can be far off if the moments are false.", "The lowest plasmon is taken as the first energy at which ε₁ rises through zero with an ε₂ under 2, or under 5 if that zero is sharp. The strongest peak of energy loss can lie far higher. Over 8 eV ε₁ often grazes zero, so the plasmon can be many eV wide, and another zero could have counted. Its energy hasn't been tested against measurement.", "The remaining notes are on the crystal's structure and ground state.", "r²SCAN puts the magnetic metals Cr, Fe and Co too low in energy beside many of their compounds, so one that has been made can seem unstable, most of all where that element is among its competing phases.", "r²SCAN can give a metal moments that are too large, or that the real one lacks, and can choose the wrong order."], "values": {"unscreened_plasma_energy_of_free_electrons_eV": 6.17, "least_unscreened_plasma_energy_over_polarisations_eV": 5.54, "polarisation_of_plasmon_and_onset": "along a", "lowest_plasmon_eV": 11.09, "interband_onset_eV": null, "reflectance_percent": {"450 nm": 58, "550 nm": 61, "633 nm": 59, "650 nm": 60}, "permittivity_at_633_nm": {"ε1": 2.2, "ε2": 31}, "dip_in_reflectance": {"wavelength_nm": 400, "reflectance_percent": 57}, "interband_ε2": {"0.5 eV": 101, "0.75 eV": 76, "1 eV": 61, "1.25 eV": 39, "1.5 eV": 31, "2 eV": 31, "3 eV": 26, "5 eV": 18}, "colour_CIELAB": {"L*": 82, "a*": -1, "b*": 2, "C*": 2}, "sunlight_absorbed_by_an_opaque_piece_percent": 34, "daylight_through_a_10_nm_film_percent": 13, "width_of_hyperbolic_range_eV": 0.0, "absorption_of_a_small_sphere_in_water_um2_per_um3": {"400 to 700 nm": 8.9, "700 to 1350 nm": 3.6}, "mean_interband_ε2_from_800_to_2500_nm": 59}, "structure": {"cell": {"a": 4.4, "b": 13.176, "c": 3.117}, "sites": [["Mo", "2a", 0, 0, 0], ["Mo", "4i", 0, 0.3357, 0], ["Mo", "4j", 0, 0.1648, 0.5], ["Cr", "2c", 0.5, 0, 0.5]], "relaxed_in": "r²SCAN", "starting_structure": "a calculated one from the Alexandria database"}, "ground_state": {"method": "r²SCAN", "program": "dft", "energy_above_hull_meV_per_atom": 85, "magnetic_order": "ferromagnetic"}, "notes_on_the_results": {"notes": ["The free electrons' plasma energy is 6.17 eV (6.5 along a, 5.5 along b and 6.4 along c). The plasmon is given for light polarised along a, where the crystal conducts best. That polarisation's ε₁ first rises through zero at 1.76 eV, but with an ε₂ of 30 that is too damped to count as a plasmon. The lowest zero that is sharp, or has little loss, is the plasmon at 11.09 eV.", "For light polarised along a, the ε₂ of the transitions between bands is already over 1 at 0.3 eV, the lowest energy that is looked at, so no onset is given. A clear window, in which it stays under 1 just above the plasmon, is looked for only where the plasmon lies under 5 eV.", "The absorption of a small sphere of it in water has no strong, clear peak between 0.5 and 5 eV, but rises to 22 μm² per μm³ by 5 eV. The sphere's plasmon needs ε₁ near −3.5 and a small ε₂.", "From 3.15 eV to 3.62 eV, ε₁ is negative for one polarisation and positive for another, and that is the widest of several such stretches. But to count as hyperbolic it has to be larger in size than ε₂ in both, and no such range is 0.05 eV wide. Within that stretch it comes nearest at 3.33 eV, where ε is 0.54 + 25i along a, 0.77 + 26i along b and −0.82 + 26i along c."]}, "run_times": {"this_property": ["r²SCAN single point with independent-particle optics (6 atoms, 960 k-points, 480-point k-mesh for the optics, 104 bands, k·p interpolation between the k-points, spin-polarised): 3.1 min on 4 vCPUs (AMD EPYC)."]}}